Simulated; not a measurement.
{"formula": "Mn3Ga", "space_group": "I4/mmm", "property": "Bader charges", "method": {"name": "r²SCAN, with Bader's analysis of the density", "program": "our DFT code", "known_error": "In our tests on over 100 crystals, our DFT code's and VASP's mean charges of an element differed by 0.01 e in the median, and by about 0.3 e at most, in perchlorates, where our DFT code's match a calculation with all the electrons."}, "notes": ["Sites are numbered by element in the order of the structure's list, and are given only where an element's atoms differ by 0.05 e or more.", "A Bader charge is not an oxidation state: in a salt it's usually smaller, and in an alloy it also counts how the atoms share the space.", "Our own script averages the atoms' charges, and gives any maximum of the density on a bond between two like atoms of a non-metal or metalloid to those atoms.", "Electrons between the atoms, as in an electride, count as an atom's unless the density has a maximum there.", "The remaining notes are on the crystal's structure and ground state.", "r²SCAN can give a metal moments that are too large, or that the real one lacks, and can choose the wrong order.", "r²SCAN's large moments on Mn made several metals' volumes over 5% too large in our tests."], "values": {"mean_charges_e": {"Mn": 0.2, "Ga": -0.61}, "charges_of_unlike_sites_e": {"Mn1": 0.14, "Mn2": 0.24}, "mean_basin_volumes_Å3": {"Mn": 13.6, "Ga": 16.9}}, "structure": {"cell": {"a": 3.989, "c": 7.239}, "sites": [["Mn", "2a", 0, 0, 0], ["Mn", "4d", 0, 0.5, 0.25], ["Ga", "2b", 0, 0, 0.5]], "relaxed_in": "r²SCAN", "starting_structure": "a calculated one from the Materials Project"}, "ground_state": {"method": "r²SCAN", "program": "our DFT code", "energy_above_hull_meV_per_atom": 9, "magnetic_order": "ferrimagnetic"}, "notes_on_the_results": {"notes": ["The remaining notes are on the crystal's structure and ground state.", "The crystal lies 9 meV per atom above another structure of this formula, one from the Materials Project in space group I4/mmm too, with much the same sites but 8% smaller in volume."]}, "run_times": {"this_property": ["Our DFT code, r²SCAN single point with Bader charges (4 atoms, 3,888 k-points, spin-polarised): 1.7 min on 4 vCPUs (AMD EPYC)."]}}